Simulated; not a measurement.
{"formula": "Nb5N6", "space_group": "P6_3/mcm", "property": "dilute substitutional solute", "of": {"solute": "Co"}, "method": {"name": "r²SCAN supercell, relaxed in a fixed cell and corrected for its strain", "program": "dft", "known_error": "In pure non-magnetic metals, plain r²SCAN missed 22 measured heats of solution by 0.13 eV on average and up to 0.5, 32 changes of volume by 0.6 Å³ and up to 3.8, with transition metals' the worst, and 18 bindings with a vacancy by 0.07 eV and up to 0.2, and all three heats at saturation were 0.3 to 0.7 eV too high; no compound was checked."}, "notes": ["One atom of Co took the place of one of Nb or N in a supercell of 88 atoms that repeats every 10.4 Å, and the atoms were relaxed in the fixed cell. Each of three unlike sites was calculated.", "No site between the atoms was calculated. Each relaxation kept its starting symmetry, so a lower form with less would have been missed. Zero-point motion and the entropy of vibrations are left out.", "An element's sites are numbered in the order in which the structure lists them."], "values": {"replaces": "Nb", "site": ["Nb", "4d", "1/3", "2/3", 0], "heat_of_solution_from_its_element_eV": -0.03, "chemical_potential_of_the_replaced_atom_for_that_heat_from_its_element_eV": -1.92, "heat_of_solution_at_saturation_eV": -0.03, "change_of_volume_Å3_per_solute_atom": -2.0, "solute_moment_μB": 1.9}, "structure": {"cell": {"a": 5.21, "c": 10.405}, "sites": [["Nb", "4d", "1/3", "2/3", 0], ["Nb", "6g", 0.3244, 0, 0.25], ["N", "12k", 0.3414, 0, 0.6221]], "relaxed_in": "r²SCAN", "starting_structure": "a measured one from the Crystallography Open Database"}, "ground_state": {"method": "r²SCAN", "program": "dft", "energy_above_hull_meV_per_atom": 0, "magnetic_order": "none"}, "notes_on_the_results": {"notes": ["Its heat of solution on Nb1 is −0.03 eV, counted from ferromagnetic fcc Co (space group Fm-3m, lower in r²SCAN than its usual form), so dissolving it gives off heat. By these energies the host can't form from its gas at 1000 K and 1 bar, so that is in the growth that needs the least of it, with a chemical potential, counted from the element at 0 K, of −1.92 eV for Nb, in equilibrium with solid NbN (structure by analogy). It would be 2.19 eV on Nb2 and 2.49 eV on N. None of the compounds of Co that were calculated would form first in that growth, so the heat at saturation is the same. With little or no cost even then, it may dissolve far beyond the dilute limit, or form a compound that isn't listed. r²SCAN puts the magnetic metal Co too low in energy beside many of its compounds, so a heat that is counted from it may be some tenths of an eV too high, above all where the solute loses its moment.", "Relaxing moves the nearest atoms: 6 N by 0.03 Å outwards on average. By the cell's stress and the host's bulk modulus, each atom of Co would shrink the crystal by 2.0 Å³, or 18% of a mean atom's volume. The Co has a moment of 1.93 μB. A real solute's may fluctuate or be screened, which this calculation can't show, and its size and heat depend on it. The cell has a net moment of 1.88 μB, along the solute's."]}, "run_times": {"this_property": ["Choice of a supercell: 2 s on 16 vCPUs (AMD EPYC).", "r²SCAN single point (22 atoms, 864 k-points): 47 s on 4 vCPUs (Intel Xeon Platinum 8488C).", "r²SCAN single point, 6 runs: from 14 s (22 atoms, 864 k-points) to 7.1 min (88 atoms, 6×6×6 k-mesh, spin-polarised) on 16 vCPUs (AMD EPYC), summing to 15 min.", "r²SCAN single point, 2 runs (88 atoms, 6×6×6 k-mesh, spin-polarised): 7.0 to 8.5 min each on 32 vCPUs (AMD EPYC).", "r²SCAN relaxation in a fixed cell, 9 runs (88 atoms, 3×3×3 k-mesh): from 85 s (5 steps) to 10 min (spin-polarised, 9 steps) on 16 vCPUs (AMD EPYC), summing to 36 min.", "Together these used 22 vCPU-hours.", "Its runs, timed or not, include those on the perfect crystal, but not any shared ones behind its elements' energies and its competing phases."]}}